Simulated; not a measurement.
{"formula": "PrAlO3", "space_group": "R-3c", "property": "relaxed structure and formation energy", "method": {"name": "r²SCAN", "program": "our DFT code", "known_error": "On compounds of trivalent lanthanides with 4f in the core in our tests, it missed measured volumes by 1.5% and five formation enthalpies by 0.1 eV per atom on average. Its competing phases and elements may have used any of our builds. Put on one zero, their energies agreed within 0.13 meV per atom in nine of ten, but about one magnetic run in fifty ended in another state."}, "notes": ["A learned potential took the relaxation's first steps, and DFT finished it. No distortion of lower symmetry was looked for, except any that an order of spins or orbitals brings, so the crystal may be unstable against one.", "The hull is built from a list of measured and predicted phases of these elements, in the same method. Most of those were relaxed by a learned potential and then loosely by DFT, which in a few left the potential's cell as it was.", "The formation energy is relative to double hcp Pr, fcc Al and O₂ molecules.", "Pr is calculated as trivalent, with its 4f electrons held in the core, so their moment and levels are left out. Its PAW file is pslibrary's, regenerated with an added f projector that was set by agreement with VASP.", "Holding 4f in the core leaves false steps in formation energy from one lanthanide to the next. In our tests against measurement, and relative to La₂O₃, the sesquioxides in plain r²SCAN are bound too weakly by 0.4 eV for each Pr, 0.25 for Nd and 0.1 for Sm, and too strongly by up to 0.1 for Tb to Er and 0.2 for Tm. Gd's and Lu's, with 4f in the valence, are 0.15 and 0.2 too weak on that scale. The steps are smaller in alloys. The energy above the hull mostly cancels these steps. A frozen 4f shell overstates the lanthanides' contraction. In our r²SCAN tests against measured cells, insulators' volumes were typically 2% too large with Pr or Nd and 1 to 2% too small with Dy to Tm, against 0.5% too large with Y, La or Lu. Pr's filled 4f level can really lie above the anions' bands, and narrow the gap greatly. Pr₂O₃'s measured optical gap is 3.9 eV (quoted by Boust et al., arXiv:2110.00400), while in our test HSE06 gave 5.3 with Pr's 4f shell frozen.", "The gap in r²SCAN is usually too narrow, unless a real 4f level lies inside it."], "values": {"formation_energy_eV_per_atom": -3.555, "energy_above_hull_meV_per_atom": 0, "band_gap_eV": 4.49, "gap_is_direct": false, "least_direct_gap_eV": 4.53, "density_g_per_cm3": 6.67, "volume_Å3_per_atom": 10.75, "magnetic_order_without_4f_moments": "none", "dimensions_of_bonding": 3, "is_polar": false, "nearest_neighbours_Å": {"Al–O": 1.9, "Pr–O": 2.45}, "neighbours": {"Pr": "12 O (3 at 2.45, 6 at 2.67 and 3 at 2.90 Å) [PrO₁₂ cuboctahedron]", "Al": "6 O at 1.90 Å [AlO₆ octahedron]", "O": "2 Al at 1.90 Å (167° apart) and 4 Pr (1 at 2.45, 2 at 2.67 and 1 at 2.90 Å)"}, "shortest_distances_of_other_pairs_Å": {"Pr–Al": 3.25, "Pr–Pr": 3.77, "Al–Al": 3.77}, "lowest_mixture_of_other_formulas": [{"formula": "Pr3AlO6", "space_group": "Cmc2_1", "share_of_atoms": 0.667, "formation_energy_eV_per_atom": -3.531, "structure_is_by_analogy": true}, {"formula": "Al2O3", "space_group": "R-3c", "share_of_atoms": 0.333, "formation_energy_eV_per_atom": -3.308, "structure_is_from": "the Materials Project"}], "energy_above_that_mixture_meV_per_atom": -98}, "measured": ["Measured: volume 10.78 Å³/atom (diffraction)."], "structure": {"cell": {"a": 5.353, "c": 12.995}, "sites": [["Pr", "6a", 0, 0, 0.25], ["Al", "6b", 0, 0, 0], ["O", "18e", 0.4585, 0, 0.25]], "relaxed_in": "r²SCAN", "before_relaxation": {"source": "a calculated one from the Materials Project", "space_group": "R-3c", "cell": {"a": 5.348, "c": 12.972}, "sites": [["Pr", "6a", 0, 0, 0.25], ["Al", "6b", 0, 0, 0], ["O", "18e", 0.4575, 0, 0.25]]}}, "notes_on_the_results": {"notes": ["Through its 12 O, Pr shares faces with 6 Pr and 8 Al, and corners with 12 Pr. Through its 6 O, Al shares faces with 8 Pr, and corners with 6 Al (Al–O–Al 167°).", "Another structure of this formula, one built by analogy with a form of CeAlO₃, in space group Imma, is level with the crystal, and has nearly the same volume.", "The relaxed crystal is itself among the listed phases, one from the Materials Project, and the Materials Project or the COD lists a sample in its space group.", "No moments survive from a start with parallel spins.", "The band gap is indirect, from the zone-boundary point k = (0, 0.5, 1) to Γ. The least direct gap lies at Γ. Here k is in the reciprocal axes of the conventional cell."]}, "run_times": {"relaxation_and_ground_state": ["Our DFT code, r²SCAN single point, 2 runs (10 atoms): 7 s (108 k-points, spin-polarised) and 8 s (7×7×7 k-mesh) on 4 vCPUs (AMD EPYC).", "Our DFT code, r²SCAN relaxation (10 atoms, 108 k-points, 6 steps): 9 s on 4 vCPUs (AMD EPYC).", "Our DFT code, r²SCAN single point with band energies, 2 runs (10 atoms, 108 k-points): 6 s (bands at 8 k-points) and 10 s (bands at 66 k-points) on 4 vCPUs (AMD EPYC).", "Together these used 2.7 vCPU-minutes."]}}